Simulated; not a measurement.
{"formula": "Zn2MoO4(TeO3)", "space_group": "P2_1", "property": "relaxed structure and ground state", "method": {"name": "r²SCANh", "program": "dft", "in_general": "The crystal is relaxed with density functional theory in a plane-wave PAW code, using r²SCANh, a hybrid of r²SCAN with a tenth of exact exchange, with spin. DFT starts from a learned potential's guess (PET-MAD or PET-OMat) where that lies near the starting structure, and from the starting structure too where the guess goes far. A few collinear magnetic orders are tried wherever a moment survives, and the relaxation keeps the starting symmetry unless such an order lowers it. All this is at 0 K, for perfectly ordered crystals, without zero-point energy, spin–orbit coupling, a Hubbard U or long-range dispersion forces. Here r²SCAN relaxes each crystal first and searches its magnetic orders. r²SCANh then relaxes it again on a coarser k-mesh, and its energy is corrected to the usual mesh by the change that r²SCAN shows between the two. That leaves an error of about 2 meV per atom in an insulator, and up to 20 in a metal. Where both functionals give a crystal no moments and a gap of over 0.15 eV, and r²SCAN shows that the coarser mesh displaces its structure, that is corrected in the same way."}, "values": {"volume_Å3_per_atom": 14.11, "density_g_per_cm3": 4.99, "formation_energy_eV_per_atom": -1.688, "band_gap_eV": 4.69, "least_direct_gap_eV": 4.69, "magnetic_order": "none"}, "structure": {"cell": {"a": 5.154, "b": 8.417, "c": 7.256, "beta": 99.57}, "sites": [["Zn", "2a", 0.0234, 0, 0.2616], ["Zn", "2a", 0.4477, 0.1755, 0.9857], ["Mo", "2a", 0.4226, 0.6701, 0.4831], ["Te", "2a", 0.0139, 0.8883, 0.858], ["O", "2a", 0.1883, 0.3457, 0.9546], ["O", "2a", 0.2048, 0.6975, 0.8697], ["O", "2a", 0.2217, 0.5213, 0.5524], ["O", "2a", 0.2457, 0.8479, 0.4474], ["O", "2a", 0.2514, 0.9889, 0.0481], ["O", "2a", 0.2885, 0.1934, 0.3454], ["O", "2a", 0.4966, 0.1099, 0.7331]], "relaxed_in": "r²SCANh", "starting_structure": "a measured one from the Crystallography Open Database", "before_relaxation": {"space_group": "P2_1", "cell": {"a": 5.178, "b": 8.409, "c": 7.241, "beta": 99.35}, "sites": [["Zn", "2a", 0.022, 0, 0.2605], ["Zn", "2a", 0.4488, 0.1796, 0.9894], ["Mo", "2a", 0.4222, 0.6718, 0.4842], ["Te", "2a", 0.0161, 0.8909, 0.855], ["O", "2a", 0.1885, 0.3497, 0.9567], ["O", "2a", 0.2038, 0.6986, 0.8655], ["O", "2a", 0.2233, 0.5185, 0.551], ["O", "2a", 0.2439, 0.848, 0.4499], ["O", "2a", 0.2551, 0.9883, 0.0461], ["O", "2a", 0.2916, 0.1963, 0.3427], ["O", "2a", 0.4939, 0.1125, 0.7319]]}}, "measured": ["Measured at 293 K: a = 5.178 Å, b = 8.409 Å, c = 7.241 Å and β = 99.35° (Nguyen et al., Inorganic Chemistry, 2011; COD 4325287). The relaxed volume is 0.2% smaller. In the measured cell, the relaxed fractional coordinates put every atom within 0.04 Å of its measured place."], "notes_on_the_results": {"notes": ["Relaxed Zn₂MoO₄(TeO₃): space group P2_1, 22 atoms in the primitive cell, 14.11 Å³ per atom, 4.99 g/cm³", "Neighbours: Zn1 has 6 O at 2.00 to 2.18 Å [ZnO₆ octahedron, angles 74 to 105°]. Zn2 has 4 O at 1.93 to 1.97 Å [ZnO₄ tetrahedron, angles 98 to 123°]. Mo has 4 O (2 at 1.75, 1 at 1.76 and 1 at 1.79 Å) [MoO₄ tetrahedron]. Te has 3 O (2 at 1.88 and 1 at 1.89 Å) [TeO₃ trigonal pyramid]. O1 and O2 have 1 Te at 1.88 Å and 2 Zn (1 at 1.93 to 1.95 and 1 at 2.16 to 2.18 Å). O3, O4, O6 and O7 have 1 Mo at 1.75 to 1.79 Å and 1 Zn at 1.97 to 2.15 Å (Mo–O–Zn 122 to 148°). O5 has 1 Te at 1.89 Å and 2 Zn at 1.96 and 2.10 Å. The shortest Zn–Mo distance is 3.45 Å and Zn–Zn 3.53 Å.", "Formation energy: −1.688 eV per atom, from hcp Zn (space group P6_3/mmc), bcc Mo (space group Im-3m), trigonal Te (space group P3_121) and O₂ molecules.", "Magnetism: no moments.", "r²SCAN had relaxed the crystal to 14.18 Å³ per atom.", "Band gap (r²SCANh): 4.69 eV, direct, at Γ. On this structure r²SCAN's gap is 3.90 eV, and direct."]}, "run_times": {"this_calculation": ["The learned potential PET-MAD, first guess at the structure, which DFT may not use (22 atoms): 12 s on 4 vCPUs (AMD EPYC).", "r²SCAN single point, 2 runs (22 atoms): 23 s (12 k-points) and 31 s (36 k-points, spin-polarised) on 4 vCPUs.", "r²SCAN single point, 2 runs (22 atoms): 14 s (120 k-points) and 22 s (126 k-points) on 16 vCPUs (AMD EPYC).", "r²SCAN relaxation (22 atoms, 36 k-points, 7 steps): 17 s on 16 vCPUs (AMD EPYC).", "r²SCANh relaxation (22 atoms, 12 k-points, 5 steps): 74 s on 16 vCPUs (Intel Xeon).", "r²SCAN single point with band energies (22 atoms, 36 k-points, bands at 95 k-points): 21 s on 16 vCPUs (Intel Xeon).", "r²SCAN single point with band energies (22 atoms, 36 k-points, bands at 13 k-points): 57 s on 4 vCPUs (Intel Xeon).", "r²SCANh single point with band energies (22 atoms, 20 k-points, bands at 2 k-points): 66 s on 16 vCPUs (Intel Xeon).", "Together these used 65 vCPU-minutes."]}}